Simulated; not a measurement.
{"formula": "Fr2LiMnO4", "space_group": "Cmc2_1", "property": "effective masses", "method": {"name": "r²SCAN+U without spin–orbit coupling or phonons, as the bare bands' conductivity masses, averaged over each edge's carriers at 300 K", "program": "The DFT code and BoltzTraP2 26.3.1"}, "notes": ["A carrier's mass is the harmonic mean over directions.", "The distance to the next band is the least at one k-point, among the states within 0.1 eV of the edge.", "The moments are held in their order, which a real crystal may have lost at 300 K. Another order, even of nearly the same energy, can halve or double a heavy mass.", "Values are capped at 50 mₑ. A heavier mass is only rough, and the interpolation's noise can make it far too light.", "These masses can depend strongly on the U, and with the same U two codes differed by a quarter in one of our tests. Real carriers in such a crystal may hop as small polarons, which are left out.", "Coordinates of k are in the reciprocal axes of the conventional cell.", "The remaining notes are on the crystal's structure and ground state.", "Nearly all the compounds of Fr from which the hull is built are copies of like elements' compounds, so a missing competing phase is likelier than usual.", "In our tests on oxides, the gap in r²SCAN with a U missed measured ones by 0.5 eV on average, and was about as often too wide as too narrow.", "r²SCAN+U can choose the wrong magnetic order, or give one to a crystal that really has none."], "caution": "Some of these results are doubtful; see the notes after them.", "values": {"electron_mass_mₑ": 4.1, "electron_masses_by_direction_mₑ": {"along a": 1.4, "along c": "over 50", "along b": "over 50"}, "electron_density_of_states_mass_mₑ": 11, "effective_density_of_conduction_states_at_300_K_per_cm3": 9.1e+20, "conduction_bottom_at": "zone-boundary point k = (0.5, 0.5, 0.5)", "distance_to_the_next_conduction_band_of_its_spin_eV": 0.03, "hole_mass_mₑ": 5.7, "hole_masses_by_direction_mₑ": {"along a": 2.3, "along b": 11, "along c": "over 50"}, "hole_density_of_states_mass_mₑ": 7.3, "effective_density_of_valence_states_at_300_K_per_cm3": 5e+20, "valence_top_at": "zone-boundary point k = (0, 0, 0.5)", "distance_to_the_next_valence_band_of_its_spin_eV": 0.15}, "structure": {"cell": {"a": 6.064, "b": 12.461, "c": 8.289}, "sites": [["Fr", "4a", 0, 0.0742, 0], ["Fr", "4a", 0, 0.3942, 0.1393], ["Li", "4a", 0, 0.2095, 0.4176], ["Mn", "4a", 0, 0.2976, 0.6991], ["O", "4a", 0, 0.1651, 0.6467], ["O", "4a", 0, 0.3582, 0.5153], ["O", "8b", 0.2317, 0.329, 0.8022]], "relaxed_in": "r²SCAN+U (U = 1.7 eV on Mn)", "starting_structure": "a guess, made by putting other elements into another crystal's structure, with its cell estimated from like compounds, by learned potentials and a fit to DFT's volumes"}, "ground_state": {"method": "r²SCAN+U", "program": "dft", "energy_above_hull_meV_per_atom": 0, "magnetic_order": "antiferromagnetic", "kind_of_order_is_decided_in_this_method": false}, "notes_on_the_results": {"notes": ["Electrons, whose edge lies at the zone-boundary point k = (0.5, 0.5, 0.5): 1.38 mₑ along a, 100 along c and 330 along b, with a harmonic mean of 4.07. Their density-of-states mass, with all bands and valleys, is 10.9 mₑ. At the edge's own wavevector, the next band of its spin lies 0.14 eV higher. Among the states within 0.1 eV of the edge, that vertical distance falls to about 0.03 eV.", "Holes, whose edge lies at the zone-boundary point k = (0, 0, 0.5): 2.28 mₑ along a, 11.2 along b and 550 along c, with a harmonic mean of 5.66. Their density-of-states mass, with all bands and valleys, is 7.31 mₑ. At the edge's own wavevector, the next band of its spin lies 0.32 eV lower. Among the states within 0.1 eV of the edge, that vertical distance falls to about 0.15 eV.", "The remaining notes are on the crystal's structure and ground state.", "The magnetic order is undecided, since the lowest states are too close to rank with confidence.", "The gap depends on the order: in r²SCAN+U and on the same k-points, another state, with a net moment of 2.0 μB per formula unit, has a gap that is 0.06 eV narrower."], "on_the_method": {"known_error": "We have no test on magnets or on bands as narrow as its electrons' and holes', whose masses depend strongly on the functional and the U, and whose real carriers often hop as small polarons."}}, "run_times": {"this_property": ["r²SCAN+U single point with band energies, 5 runs (16 atoms, 144 k-points, spin-polarised): from 1.9 min (bands at 60 k-points) to 6.4 min (bands at 320 k-points) on 16 vCPUs (Intel Xeon), summing to 20 min.", "BoltzTraP2, band interpolation and Boltzmann transport (16 atoms, 10 bands, 579 irreducible k-points): 10 s on 4 vCPUs (AMD EPYC).", "Together these used 5.3 vCPU-hours."]}}